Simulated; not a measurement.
{"formula": "CsH3P2O6", "space_group": "P-1", "property": "lattice thermal conductivity", "of": {"temperature_K": 300}, "method": {"name": "the phonons' Boltzmann equation with three-phonon, four-phonon and isotope scattering, and wave-like tunnelling between branches, on forces from r²SCAN", "program": "The DFT code, phono3py 4.13 and FourPhonon 1.3, with our own scripts for the force constants", "known_error": "In our test of r²SCAN near 300 K on 7 crystals with such strongly damped phonons, it was typically a factor of 1.4 from the measured value, and mostly too low. None of those was a metal or a magnet, or held hydrogen."}, "notes": ["The crystal is taken as perfectly ordered, and any mixing of its elements on one kind of site, as in a solid solution, would usually lower the conductivity, and greatly if their masses differ widely.", "The conductivity is a mean over directions, for the perfect lattice as it is at 0 K, whether or not that survives to this temperature.", "The force constants were fitted to the forces in 142 randomly displaced supercells, with Born charges found by perturbation theory with r²SCAN.", "The strongest bonds set the cubic forces' share, which says little of a loosely held atom.", "The carriers' medians are weighted by the heat that each mode carries, and that of the free path needn't be the product of the other two. These medians follow whichever modes still carry the heat, so more scattering can raise them.", "The carriers' speed along a direction is only its part that way, and the figures that name no direction are of the mean.", "Branches are counted from the lowest at each wavevector.", "The phonons' mesh has 245 wavevectors, and a listed mode's share of the heat is that of all its equivalent wavevectors together. The modes nearest Γ also stand for the longer waves that the mesh misses, so their shares, and those of the lowest frequencies, depend on the mesh. The four-phonon rates are sampled at random, so the lifetime and share of a mode that is scattered mostly that way can be far off.", "Tunnelling between branches is in the conductivity, and is left out of the shares of the heat and of the medians.", "Hydrogen's zero-point motion is large, and its effect on the force constants is left out. In our test, r²SCAN gave LiH 1.5 times its measured conductivity, and NaH 3 times a pressed pellet's.", "Wavevectors q are in the reciprocal axes of the conventional cell.", "The remaining notes are on the crystal's structure and ground state.", "The gap in r²SCAN is typically 20 to 30% too narrow, by our tests."], "caution": "Some of these results are doubtful; see the notes after them.", "values": {"conductivity_W_per_m_K": 1.0, "conductivity_by_axis_W_per_m_K": {"a": 1.1, "b": 1.4, "c": 0.67}, "principal_conductivities_W_per_m_K": [0.58, 1.0, 1.4], "isotopically_pure_conductivity_W_per_m_K": 1.0, "conductivity_in_100_nm_grains_W_per_m_K": 0.98, "conductivity_by_axis_within_one_100_nm_grain_W_per_m_K": {"a": 1.0, "b": 1.3, "c": 0.64}, "frequency_below_which_heat_is_carried_in_100_nm_grains_cm-1": {"50%": 39, "90%": 408}, "percent_of_heat_by_the_lowest_three_branches_in_100_nm_grains": 56, "lattice_thermal_diffusivity_mm2_per_s": 0.64, "isochoric_heat_capacity_MJ_per_m3_K": 1.59, "heat_carriers": {"median_free_path_nm": 3.8, "median_speed_km_per_s": 1.6, "median_lifetime_ps": 2.8, "percent_of_heat_capacity_that_carries_half_the_heat": 1.9}, "heat_carriers_along_the_best_direction": {"median_speed_km_per_s": 1.3, "median_lifetime_ps": 2.3, "percent_of_heat_capacity_that_carries_half_the_heat": 2.1}, "heat_carriers_along_the_worst_direction": {"median_speed_km_per_s": 0.95, "median_lifetime_ps": 2.9, "percent_of_heat_capacity_that_carries_half_the_heat": 0.93}, "frequency_below_which_heat_is_carried_cm-1": {"50%": 35, "90%": 398}, "percent_of_heat_by_frequency_cm-1": {"0 to 50": 62, "50 to 100": 12, "100 to 150": 3, "150 to 200": 3, "200 to 250": 3, "250 to 300": 3, "300 to 350": 3, "350 to 400": 1, "400 to 450": 4, "450 to 500": 4, "over 500": 2}, "percent_of_heat_by_branch": {"1": 20, "2": 23, "3": 16, "4": 2, "5": 1, "6": 1, "7 to 72": 36}, "modes_that_carry_the_most_heat": [{"branch": 2, "at": "q = (1/7, 1/7, 0)", "equivalent_wavevectors": 2, "frequency_cm-1": 19, "speed_km_per_s": 2.3, "lifetime_ps": 15, "percent_of_heat": 2.9}, {"branch": 3, "at": "q = (1/7, 1/7, 0)", "equivalent_wavevectors": 2, "frequency_cm-1": 28, "speed_km_per_s": 3.5, "lifetime_ps": 5.9, "percent_of_heat": 2.7}, {"branch": 3, "at": "q = (1/7, 0, 1/5)", "equivalent_wavevectors": 2, "frequency_cm-1": 26, "speed_km_per_s": 2.7, "lifetime_ps": 6.7, "percent_of_heat": 2.3}, {"branch": 2, "at": "q = (0, 1/7, 0)", "equivalent_wavevectors": 2, "frequency_cm-1": 16, "speed_km_per_s": 2.2, "lifetime_ps": 12, "percent_of_heat": 2.0}, {"branch": 2, "at": "q = (1/7, 0, 1/5)", "equivalent_wavevectors": 2, "frequency_cm-1": 20, "speed_km_per_s": 2.0, "lifetime_ps": 9.8, "percent_of_heat": 1.8}, {"branch": 3, "at": "q = (1/7, 0, 0)", "equivalent_wavevectors": 2, "frequency_cm-1": 32, "speed_km_per_s": 3.4, "lifetime_ps": 4.4, "percent_of_heat": 1.8}, {"branch": 1, "at": "q = (0, 1/7, 0)", "equivalent_wavevectors": 2, "frequency_cm-1": 11, "speed_km_per_s": 1.7, "lifetime_ps": 17, "percent_of_heat": 1.8}, {"branch": 1, "at": "q = (0, 0, 1/5)", "equivalent_wavevectors": 2, "frequency_cm-1": 12, "speed_km_per_s": 1.7, "lifetime_ps": 14, "percent_of_heat": 1.8}], "heat_capacity_weighted_anharmonic_linewidth_percent_of_frequency": 7.2, "that_linewidth_without_four_phonon_scattering_percent": 3.6, "cubic_forces_at_classical_thermal_displacements_percent_of_harmonic": 16, "four_phonon_percent_of_heat_carrying_phonons_scattering": 33, "tunnelling_percent_of_conductivity": 57}, "structure": {"cell": {"a": 7.468, "b": 7.588, "c": 7.822, "alpha": 88.66, "beta": 64.75, "gamma": 61.62}, "sites": [["Cs", "2i", 0.0403, 0.3026, 0.2704], ["H", "2i", 0.0901, 0.7945, 0.2584], ["H", "2i", 0.3841, 0.2107, 0.8257], ["H", "2i", 0.4585, 0.7097, 0.6775], ["P", "2i", 0.3482, 0.0323, 0.6356], ["P", "2i", 0.4552, 0.5712, 0.1435], ["O", "2i", 0.1384, 0.2105, 0.6382], ["O", "2i", 0.2398, 0.7944, 0.1977], ["O", "2i", 0.3446, 0.41, 0.876], ["O", "2i", 0.3353, 0.8346, 0.6458], ["O", "2i", 0.3828, 0.4503, 0.2873], ["O", "2i", 0.4002, 0.0672, 0.8009]], "relaxed_in": "r²SCAN", "starting_structure": "a calculated one from the Materials Project"}, "ground_state": {"method": "r²SCAN", "program": "dft", "energy_above_hull_meV_per_atom": 38, "magnetic_order": "none"}, "notes_on_the_results": {"notes": ["The direction of the lowest principal value lies 5° from the normal to a and b.", "The conductivity would be 25% higher without four-phonon scattering, and unchanged in the relaxation-time approximation.", "Our own correction for the longest sound waves, which phono3py's mesh samples poorly, gives 6% of the conductivity.", "The grains' walls are taken to scatter every phonon. The conductivity in grains includes 0.58 W/(m K) of tunnelling, which was calculated again with the walls' scattering added to the modes' widths. The values by axis within one grain include tunnelling.", "Tunnelling isn't calculated again for the mean values without four-phonon scattering and with one isotope of each element, but is held at 0.58 W/(m K).", "By the fitted force constants, the lowest optical mode at Γ is 45 cm⁻¹, with 91% of its kinetic energy on Cs; and the lowest mode of the waves that double the cell, at q = (0, 0, 1/2), is 25 cm⁻¹, with 55% of its kinetic energy on Cs, 31% on O and 13% on P. Under 40 cm⁻¹ the fit can be off by tens of cm⁻¹, and can hide a weak instability. A mode can be low because its atoms are heavy, so these shares needn't show which atom is held most loosely.", "At 300 K its phonons are strongly damped. Heat then also shifts their frequencies, which is left out, and can change the value by a third or more.", "The widths and the four-phonon share may be too high, and the conductivity too low, since the crystal has stiff bonds, with phonons up to 2933 cm⁻¹, and where such bonds swing, as in a molecular ion, this method can overstate four-phonon scattering.", "A separate calculation of its harmonic spectrum, by frozen waves, found no imaginary mode at its own wavevectors."]}, "run_times": {"this_property": ["Drawing of randomly displaced supercells: 3 s on 4 vCPUs (AMD EPYC).", "r²SCAN single point, 144 runs: from 3 s (72 atoms, 4 k-points) to 23 s (120 atoms, 2×2×2 k-mesh) on 16 vCPUs, summing to 23 min.", "r²SCAN single point, 2 runs (120 atoms, 1 k-point): 11 s each on 4 vCPUs (AMD EPYC).", "r²SCAN DFPT permittivity and Born charges with their ground state (24 atoms, 3×3×3 k-mesh, further k-points of its own for the field's response): 15 s on 16 vCPUs (AMD EPYC).", "phono3py and FourPhonon, phonon Boltzmann transport with three-phonon scattering and randomly sampled four-phonon processes, after a fit of force constants to given forces (24 atoms, 245 three-phonon q-points): 18 min on 16 vCPUs (Intel Xeon).", "Together these used 11 vCPU-hours."]}}